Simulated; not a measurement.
{"material": "Cmm2 V₂MoO₈(010) on I4/mmm KrF₂(101)", "family": "junctions of semiconductors and insulators", "design": {"substrate": "KrF2", "film": "V2MoO8", "fit": 1}, "method": "One abrupt interface between two stoichiometric slabs in vacuum, at 0 K, with the film strained to the substrate. Indices are on the axes of each space group's standard setting. Each crystal was relaxed beforehand in r²SCAN+rVV10 in VASP. The learned potential PET-MAD ranked its faces and endings, and with D3 chose the arrangement, and but for magnetic metals and some other magnets set the film's thinning and inner displacements and each slab's far face, which DFT holds as they are. r²SCAN+rVV10 in our DFT code (PAW, 480 eV, dipole correction) relaxed up to 6 Å on each side of the interface, and the same atoms of each slab alone, for up to three pairs of endings. The values are those of the pair with the highest work of separation less the cost of its two cuts, which is the potential's less what the bare slabs gain in DFT. Band edges are those of the unstrained bulk crystals in HSE06, plus any spin–orbit shift from r²SCAN in VASP, lined up by the atoms' potentials in each slab's middle, and followed to the interface along any field there.", "check_against_measurements": {"summary": "The valence offsets were compared with published measurements on 103 pairs, whatever face was measured, and the conduction offsets on 40, many of them derived from measured gaps. They were 0.91 and 0.93 eV off (root mean square). Half of the valence offsets were within 0.38 eV, but 19 missed by over 1 eV, and the worst by 3.9 eV. Sorted afterwards, those with a face that is said to be made neutral by a partly filled plane, or with a warning of a field, did no better than predicting no change, and those with a gap of over 6 eV were about 1.2 eV off. The work and the dipole are unchecked. About a fifth of the library was added after this comparison: most of its magnets, ordered alloys and semimetals, every crystal of over 24 atoms, and those with Pr, Nd or a noble gas.", "properties": {"valence offset": {"bar": "missed, with a mean error in a change of 0.92 eV, against a bar of 0.35 and 1.76 for predicting no change", "least_change_taken_as_resolved": "0.95 eV"}, "conduction offset": {"bar": "missed, with a mean error in a change of 0.70 eV, against a bar of 0.35 and 1.42 for predicting no change", "least_change_taken_as_resolved": "0.95 eV"}}}, "warnings": ["Nothing tests whether the two crystals would react, or whether this interface could be grown. Other faces, endings or oxygen contents can give very different values."], "caution": "Some of these results are doubtful; see the notes after them.", "substrate": {"formula": "KrF2", "space_group": "I4/mmm", "lattice_lengths_A": [4.014, 4.014, 6.481], "face": "(101)", "cells_in_the_ending": 1, "outer_planes_before_relaxing": "F, Kr at 1.0 Å, F at 2.0 Å", "hse06_gap_eV": 4.64, "r2scan_rvv10_gap_without_spin_orbit_coupling_eV": 3.28, "spin_orbit_coupling_included": true, "bare_ionisation_energy_eV": 10.0, "bare_electron_affinity_eV": 5.35}, "film": {"formula": "V2MoO8", "space_group": "Cmm2", "lattice_lengths_A": [3.654, 19.198, 3.999], "face": "(010)", "cells_in_the_ending": 1, "outer_planes_before_relaxing": "O, VO at 0.4 Å, O at 2.1 Å", "note": "The lattice lengths are the unstrained crystal's, and the bare levels the strained film's.", "hse06_gap_eV": 1.95, "r2scan_rvv10_gap_without_spin_orbit_coupling_eV": 1.01, "spin_orbit_coupling_included": true, "bare_ionisation_energy_eV": 7.86, "bare_electron_affinity_eV": 5.91}, "fit": "2 cells of V₂MoO₈(010) on 2 of KrF₂(101), with [001] along [010], in 30.6 Å² and 102 atoms; the film is strained by +4.3% and +0.4% in the plane and −1.9% along its normal", "values": {"valence_offset_eV": 1.2, "conduction_offset_eV": -1.49, "work_of_separation_J_per_m2": 0.6, "shortest_distance_across_A": 1.79, "interface_dipole_eV": -0.94, "alignment": "straddling (type I), with the lower conduction edge in V₂MoO₈ and the higher valence edge in V₂MoO₈"}, "standard_errors": {"valence_offset_eV": 0.1, "conduction_offset_eV": 0.1, "interface_dipole_eV": 0.1}, "definitions": {"valence_offset_eV": "The film's valence edge less the substrate's.", "conduction_offset_eV": "The film's conduction edge less the substrate's.", "work_of_separation_J_per_m2": "The energy to part the interface into two relaxed slabs, with the film still strained.", "shortest_distance_across_A": "The shortest distance between an atom of the substrate and one of the film.", "interface_dipole_eV": "How far joining raises the film's levels against the substrate's, from where a common vacuum level puts them.", "standard_errors": "Rough allowances for tied endings, a field in a slab, charge in r²SCAN's bands or a semimetal's gap on the k-mesh. They aren't statistical, and leave out the method's own error."}, "search": ["the learned potential PET-MAD, with D3's dispersion, relaxed 32 placings, and has a work of separation of 0.84 J/m² for this one", "KrF₂ ends, before relaxing and in one cell of its face, in F, Kr at 1.0 Å, F at 2.0 Å", "V₂MoO₈ ends, before relaxing and in one cell of its face, in O, VO at 0.4 Å, O at 2.1 Å"], "other_endings": [], "bonding": "shortest distance across 1.79 Å (V–F, the film's atom first); contacts within 1.17 times their covalent radii and 0.7 Å of both atoms' shortest: V–F 6.5 per nm² at 1.79–2.04 Å", "structure": {"cell_A": [[4.014, 0.0, 0.0], [0.0, 7.624, 0.0], [0.0, 0.0, 64.0]], "symbols": "F Kr F F Kr F F Kr F F Kr F F Kr F F Kr F F Kr F F Kr F F Kr F F Kr F F Kr F F Kr F O V O O Mo O O O O V O O V O O Mo O O O O V O O V O O Mo O O O O V O O V O O Mo O O O O V O O V O O Mo O O O O V O O V O O Mo O O O O V O", "substrate_atoms": 36, "positions_from_the_learned_potential_A": [[1.99, 2.05, 7.41], [1.99, 0.51, 8.54], [4.0, 2.77, 9.65], [4.01, 0.58, 11.2], [2.0, 2.87, 12.34], [2.01, 1.35, 13.5], [4.01, 2.91, 14.89], [4.01, 1.28, 15.9], [2.01, 3.47, 16.91], [2.01, 1.21, 18.3], [4.01, 3.4, 19.31], [0.0, 1.77, 20.32], [2.01, 3.33, 21.72], [1.83, 1.86, 22.92], [1.61, 0.42, 24.15], [3.39, 1.33, 26.09], [0.32, 0.1, 27.09], [1.37, 2.51, 28.35], [4.0, 5.86, 7.41], [4.0, 4.32, 8.54], [1.99, 6.59, 9.65], [2.0, 4.39, 11.2], [4.01, 6.68, 12.34], [0.0, 5.16, 13.5], [2.01, 6.72, 14.89], [2.01, 5.1, 15.9], [0.0, 7.28, 16.91], [4.01, 5.03, 18.3], [2.01, 7.21, 19.31], [2.01, 5.58, 20.32], [4.01, 7.14, 21.72], [0.0, 5.62, 22.86], [0.01, 4.07, 23.96], [2.25, 6.09, 25.36], [2.1, 4.16, 26.4], [1.36, 6.41, 28.21], [1.18, 4.33, 56.59], [1.47, 2.72, 56.24], [3.06, 6.34, 56.52], [1.32, 6.43, 54.49], [1.69, 6.7, 52.64], [3.38, 6.55, 52.64], [1.42, 4.6, 52.64], [1.33, 2.63, 50.8], [3.33, 6.33, 49.08], [1.75, 6.57, 49.07], [1.44, 4.49, 48.74], [1.44, 6.4, 47.14], [1.75, 4.66, 46.8], [3.32, 4.43, 46.78], [1.33, 4.54, 45.08], [1.69, 4.78, 43.23], [3.37, 4.55, 43.23], [1.42, 6.49, 43.23], [1.33, 4.54, 41.39], [3.33, 4.42, 39.67], [1.75, 4.67, 39.66], [1.44, 6.4, 39.32], [1.44, 4.49, 37.73], [1.75, 2.76, 37.38], [3.32, 6.34, 37.37], [1.33, 6.45, 35.66], [1.74, 6.69, 33.77], [3.43, 6.55, 33.83], [1.45, 4.6, 33.86], [1.38, 2.66, 31.96], [3.34, 6.53, 30.07], [1.73, 6.67, 30.2], [1.46, 4.57, 30.03], [1.18, 0.52, 56.59], [1.47, 6.53, 56.24], [3.06, 2.52, 56.52], [1.32, 2.62, 54.49], [1.69, 2.89, 52.64], [3.38, 2.74, 52.64], [1.42, 0.79, 52.64], [1.33, 6.44, 50.8], [3.33, 2.52, 49.08], [1.75, 2.76, 49.07], [1.44, 0.68, 48.74], [1.44, 2.59, 47.14], [1.75, 0.85, 46.8], [3.32, 0.62, 46.78], [1.33, 0.73, 45.08], [1.69, 0.97, 43.23], [3.37, 0.74, 43.23], [1.42, 2.68, 43.23], [1.33, 0.72, 41.39], [3.33, 0.61, 39.67], [1.75, 0.86, 39.66], [1.44, 2.59, 39.32], [1.44, 0.68, 37.73], [1.75, 6.57, 37.38], [3.32, 2.53, 37.37], [1.33, 2.64, 35.66], [1.7, 2.87, 33.72], [3.41, 2.74, 33.78], [1.46, 0.79, 33.83], [1.42, 6.42, 31.99], [3.32, 2.78, 30.12], [1.72, 2.93, 30.1], [1.47, 0.67, 30.14]], "relaxed_positions_A": [[1.99, 2.05, 7.41], [1.99, 0.51, 8.54], [4.0, 2.77, 9.65], [4.01, 0.58, 11.2], [2.0, 2.87, 12.34], [2.01, 1.35, 13.5], [4.01, 2.91, 14.89], [4.01, 1.28, 15.9], [2.01, 3.47, 16.91], [2.01, 1.21, 18.3], [4.01, 3.4, 19.31], [0.0, 1.77, 20.32], [2.01, 3.33, 21.72], [1.94, 1.75, 22.78], [1.83, 0.18, 23.86], [3.65, 1.16, 25.77], [0.4, -0.11, 26.84], [1.19, 2.3, 28.21], [4.0, 5.86, 7.41], [4.0, 4.32, 8.54], [1.99, 6.59, 9.65], [2.0, 4.39, 11.2], [4.01, 6.68, 12.34], [0.0, 5.16, 13.5], [2.01, 6.72, 14.89], [2.01, 5.1, 15.9], [0.0, 7.28, 16.91], [4.01, 5.03, 18.3], [2.01, 7.21, 19.31], [2.01, 5.58, 20.32], [4.01, 7.14, 21.72], [0.05, 5.54, 22.74], [0.1, 3.93, 23.75], [2.38, 5.88, 25.28], [2.72, 3.92, 26.38], [1.25, 6.12, 28.03], [1.14, 4.09, 56.34], [1.43, 2.48, 55.99], [3.02, 6.1, 56.27], [1.28, 6.19, 54.24], [1.65, 6.46, 52.39], [3.34, 6.32, 52.4], [1.38, 4.37, 52.39], [1.28, 2.39, 50.55], [3.29, 6.09, 48.83], [1.71, 6.34, 48.82], [1.4, 4.26, 48.49], [1.4, 6.16, 46.89], [1.7, 4.43, 46.55], [3.28, 4.19, 46.53], [1.28, 4.3, 44.83], [1.65, 4.55, 42.98], [3.33, 4.32, 42.98], [1.38, 6.26, 42.99], [1.28, 4.3, 41.14], [3.29, 4.19, 39.42], [1.71, 4.43, 39.41], [1.4, 6.16, 39.07], [1.4, 4.26, 37.48], [1.7, 2.52, 37.14], [3.28, 6.1, 37.12], [1.28, 6.21, 35.41], [1.65, 6.47, 33.57], [3.35, 6.35, 33.58], [1.36, 4.38, 33.59], [1.26, 2.39, 31.73], [3.26, 6.27, 29.88], [1.62, 6.39, 30.02], [1.37, 4.34, 29.86], [1.14, 0.28, 56.34], [1.43, 6.29, 55.99], [3.02, 2.29, 56.27], [1.28, 2.38, 54.24], [1.65, 2.65, 52.39], [3.34, 2.51, 52.4], [1.38, 0.56, 52.39], [1.28, 6.2, 50.55], [3.29, 2.28, 48.83], [1.71, 2.53, 48.82], [1.4, 0.45, 48.49], [1.4, 2.35, 46.89], [1.7, 0.62, 46.55], [3.28, 0.38, 46.53], [1.28, 0.49, 44.83], [1.65, 0.73, 42.98], [3.33, 0.51, 42.98], [1.38, 2.44, 42.99], [1.28, 0.49, 41.14], [3.29, 0.38, 39.42], [1.71, 0.62, 39.41], [1.4, 2.35, 39.07], [1.4, 0.45, 37.48], [1.7, 6.33, 37.14], [3.28, 2.29, 37.12], [1.28, 2.4, 35.41], [1.61, 2.65, 33.51], [3.33, 2.54, 33.54], [1.38, 0.57, 33.58], [1.31, 6.18, 31.76], [3.21, 2.53, 29.92], [1.59, 2.67, 29.91], [1.38, 0.41, 29.9]], "largest_force_eV_per_A": 0.24}, "notes_on_the_results": {"known_limit": "The crystals have begun to react or mix, which the values include, where atoms have lost at least half of their shortest bonds to their own crystal and are bonded to the other: 1 F of KrF₂ (from Kr to V). Our DFT code often warns that a k-mesh, which is shifted off Γ, lacks the crystal's symmetry. For 107 bulk crystals with that warning, the HSE06 gaps were within 0.1 eV of VASP's. Its effect on the slabs is untested.", "warnings": ["The slab of V₂MoO₈ carries a field, by which its levels are put 0.63 eV higher at the interface than in its middle. The values are less sure for that.", "In the slab of V₂MoO₈, the elements' potentials have shifted from the bulk's by amounts that differ by 0.43 eV, and their mean places its edges.", "The joined cell has next to no gap in r²SCAN, so the offsets depend on how the states there are filled.", "The joined cell has rearranged, moving an atom of F in KrF₂ by 1.5 Å, and another search could end elsewhere.", "KrF₂ relaxed to a volume 8% under that of the measured structure from which it started."]}, "run_times": ["structure search with the learned potential PET-MAD and D3 (102 atoms): 306 s on 16 vCPUs (AMD EPYC).", "r²SCAN+rVV10 potentials and edges of a bulk crystal in our DFT code, 2 runs (3 to 11 atoms): 4 to 14 s each on 16 vCPUs (AMD EPYC, Intel Xeon).", "HSE06 band edges of a bulk crystal in our DFT code, 2 runs (3 to 11 atoms): 5 to 19 s each on 16 vCPUs (AMD EPYC, Intel Xeon).", "r²SCAN+rVV10 relaxation of a slab in our DFT code, 4 runs (36 to 102 atoms): 63 to 733 s each on 16 vCPUs (AMD EPYC, Intel Xeon).", "r²SCAN+rVV10 single point of a slab in our DFT code, 3 runs (36 to 102 atoms): 26 to 116 s each on 16 vCPUs (AMD EPYC, Intel Xeon)."]}